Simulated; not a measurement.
{"formula": "Mg2TaVO6", "space_group": "R3", "property": "phonon spectrum", "method": {"name": "harmonic phonons by finite displacements in r²SCAN+U", "program": "The DFT code for the forces and phonopy 4.13 for the interpolation, with our own scripts for the force constants and sums", "known_error": "In our tests of r²SCAN on magnetic insulators, mostly with a U, the highest optical frequency at Γ, without any longitudinal shift, was typically 1% from the measured one and at worst 35% (17 crystals), and the entropy, which lacks the spins' part, up to 22% too low (4)."}, "notes": ["The force constants are from frozen waves at 8 distinct wavevectors, on a superlattice that is at least 10 Å across.", "Its magnetic state has less symmetry than its space group, as has any distortion that comes with it, which can split modes, and where it makes two kinds of one named point, the softer is listed.", "The LO–TO splitting is from Born charges and ε∞ found by perturbation theory with PBEsol+U, on the crystal as relaxed in PBEsol+U, with a U of 2.4 eV on V, so the longitudinal modes and the highest frequency are less sure than the rest.", "The optical frequencies at Γ are without the shift of the longitudinal modes.", "The sums over the modes are given whether or not the crystal survives to each temperature, and leave out anharmonicity, thermal expansion and the spins' part.", "An instability between the calculated wavevectors could be missed, as could a weak one to a uniform strain.", "The Debye temperature is that of a Debye spectrum with the same mean frequency, and can lie far from the usual one, which rests on the sound waves.", "The dispersion's lines are in the reciprocal axes of the conventional cell, and run from Γ up to the wave that doubles the primitive cell. A point with * is interpolated, which is least sure for the lowest branches, and can make a real mode imaginary. At ζ = 0 the longitudinal modes have their shift for that direction. The moments make some equivalent directions unlike. Each line is only one of those, and its indices don't say which.", "Wavevectors q are in the reciprocal axes of the conventional cell.", "The values leave out spin–orbit coupling.", "The remaining notes are on the crystal's structure and ground state.", "In our tests on oxides, the gap in r²SCAN with a U missed measured ones by 0.5 eV on average, and was about as often too wide as too narrow.", "r²SCAN+U can choose the wrong magnetic order, or give one to a crystal that really has none."], "structure": {"cell": {"a": 5.14, "c": 13.871}, "sites": [["Mg", "3a", 0, 0, 0], ["Mg", "3a", 0, 0, 0.4962], ["Ta", "3a", 0, 0, 0.207], ["V", "3a", 0, 0, 0.7078], ["O", "9b", 0.0398, 0.3482, 0.2744], ["O", "9b", 0.0426, 0.6855, 0.776]], "relaxed_in": "r²SCAN+U (U = 1 eV on V)", "starting_structure": "a calculated one from the Alexandria database"}, "values": {"has_imaginary_modes": false, "highest_frequency_cm-1": 807, "optical_frequencies_at_gamma_cm-1": [194, 206, 206, 259, 259, 271, 280, 280, 303, 316, 316, 365, 370, 370, 406, 406, 408, 445, 455, 455, 523, 532, 532, 557, 609, 609, 794], "highest_longitudinal_frequency_at_gamma_cm-1": 803, "frequencies_at_zone_boundary_cm-1": {"q = (0, 0, 3/2)": [99, 100, 151, 167, 168, 225, 232, 234, 275, 297, 298, 312, 325, 326, 365, 365, 379, 393, 393, 406, 457, 458, 486, 535, 536, 548, 612, 612, 745, 807], "q = (0, 1/2, 1)": [103, 116, 137, 184, 195, 229, 250, 271, 273, 285, 290, 305, 315, 337, 349, 356, 378, 402, 421, 433, 452, 472, 492, 508, 542, 554, 572, 621, 745, 790], "q = (1/2, 0, 1/2)": [111, 117, 130, 160, 188, 222, 239, 260, 270, 285, 299, 316, 322, 329, 336, 356, 372, 387, 400, 412, 429, 459, 486, 506, 539, 579, 595, 633, 747, 800]}, "dispersion_cm-1": {"(ζ, 0, 0)": {"ζ = 0": [0, 0, 0, 194, 206, 234, 259, 271, 275, 280, 289, 303, 316, 328, 365, 370, 378, 406, 408, 433, 445, 455, 523, 525, 532, 557, 563, 609, 758, 794], "ζ = 3/4*": [98, 104, 137, 180, 192, 218, 239, 263, 274, 286, 301, 312, 325, 333, 341, 364, 376, 386, 411, 425, 449, 467, 492, 514, 530, 560, 579, 627, 752, 798], "ζ = 3/2": [103, 116, 137, 184, 195, 229, 250, 271, 273, 285, 290, 305, 315, 337, 349, 356, 378, 402, 421, 433, 452, 472, 492, 508, 542, 554, 572, 621, 745, 790]}, "(ζ, ζ, 0)": {"ζ = 0": [0, 0, 0, 194, 206, 234, 259, 271, 275, 280, 289, 303, 316, 328, 365, 370, 378, 406, 408, 433, 445, 455, 523, 525, 532, 557, 563, 609, 758, 794], "ζ = 1/3*": [108, 124, 131, 175, 191, 211, 249, 263, 280, 286, 295, 312, 328, 336, 359, 365, 372, 385, 405, 418, 443, 455, 481, 494, 547, 567, 586, 630, 747, 796], "ζ = 1/2": [103, 116, 137, 184, 195, 229, 250, 271, 273, 285, 290, 305, 315, 337, 349, 356, 378, 402, 421, 433, 452, 472, 492, 508, 542, 554, 572, 621, 745, 790]}, "(0, 0, ζ)": {"ζ = 0": [0, 0, 0, 197, 206, 207, 259, 259, 280, 280, 295, 316, 316, 361, 369, 370, 393, 406, 406, 408, 455, 455, 468, 532, 533, 533, 609, 609, 738, 803], "ζ = 3/4*": [62, 72, 120, 169, 195, 201, 238, 263, 282, 286, 296, 319, 320, 339, 359, 381, 383, 396, 405, 413, 429, 469, 477, 535, 536, 541, 610, 612, 741, 805], "ζ = 3/2": [99, 100, 151, 167, 168, 225, 232, 234, 275, 297, 298, 312, 325, 326, 365, 365, 379, 393, 393, 406, 457, 458, 486, 535, 536, 548, 612, 612, 745, 807]}}, "density_of_states": {"bin_width_cm-1": 50, "percent_of_modes": [0, 2, 7, 7, 6, 13, 13, 11, 9, 8, 6, 6, 3, 0, 2, 5, 0]}, "mean_frequency_cm-1": 377, "mean_frequency_by_element_cm-1": {"Mg": 323, "Ta": 174, "V": 290, "O": 444}, "debye_temperature_of_the_mean_frequency_K": 724, "widest_gap_cm-1": 105, "branch_groups": [{"branches": 3, "range_cm-1": [0, 151], "kinetic_energy_percent": {"Ta": 72, "O": 13}}, {"branches": 25, "range_cm-1": [160, 633], "kinetic_energy_percent": {"O": 63, "Mg": 23, "V": 11}}, {"branches": 1, "range_cm-1": [738, 758], "kinetic_energy_percent": {"O": 91}}, {"branches": 1, "range_cm-1": [789, 807], "kinetic_energy_percent": {"O": 96}}], "zero_point_energy_meV_per_atom": 70.2, "vibrational_free_energy_meV_per_atom": {"50 K": 70, "100 K": 69, "200 K": 63, "298 K": 49, "600 K": -28, "1000 K": -186}, "vibrational_entropy_J_per_K_mol_atoms": {"50 K": 0.6, "100 K": 3.0, "200 K": 10.0, "298 K": 16.6, "600 K": 31.5, "1000 K": 43.6}, "isochoric_heat_capacity_J_per_K_mol_atoms": {"50 K": 1.6, "100 K": 6.1, "200 K": 14.4, "298 K": 18.7, "600 K": 23.0, "1000 K": 24.2}, "isochoric_specific_heat_at_298_K_J_per_g_K": 0.498, "mean_on_site_force_constant_N_per_m": {"Mg": 166, "Ta": 495, "V": 293, "O": 212}, "rms_displacement_along_one_axis_at_298_K_Å": {"Mg": 0.074, "Ta": 0.056, "V": 0.059, "O": 0.073}, "rms_displacement_along_one_axis_at_0_K_Å": {"Mg": 0.05, "Ta": 0.027, "V": 0.037, "O": 0.053}, "rms_displacement_by_axis_at_298_K_Å": {"Mg": {"c": 0.078, "perpendicular to c": 0.071}, "Ta": {"c": 0.055, "perpendicular to c": 0.056}, "V": {"c": 0.06, "perpendicular to c": 0.059}, "O": {"c": 0.076, "perpendicular to c": 0.072}}}, "ground_state": {"method": "r²SCAN+U", "program": "dft", "energy_above_hull_meV_per_atom": 32, "magnetic_order": "antiferromagnetic"}, "notes_on_the_results": {"notes": ["The zone's boundary is listed only where a wave doubles the cell. The softest mode there has 61% of its kinetic energy on Ta, 27% on O and 11% on Mg, and moves the atoms mostly perpendicular to c. O moves furthest.", "The forces are those of its calculated antiferromagnetic order at 0 K."]}, "run_times": {"this_property": ["r²SCAN+U single point, 280 runs (spin-polarised): from 13 s (20 atoms, 108 k-points) to 73 s (40 atoms, 54 k-points) on 16 vCPUs (AMD EPYC), summing to 3.3 h.", "PBEsol+U single point, 4 runs (20 atoms, spin-polarised): from 12 s (24 k-points, light settings) to 26 s (60 k-points) on 4 vCPUs (AMD EPYC), summing to 77 s.", "PBEsol+U single point (20 atoms, 192 k-points, spin-polarised): 25 s on 16 vCPUs (AMD EPYC).", "PBEsol+U search for the lowest filling of the orbitals, 2 runs (20 atoms, 18 k-points, spin-polarised, light settings): 10 to 66 s each on 4 vCPUs (AMD EPYC).", "PBEsol+U relaxation (20 atoms, 60 k-points, spin-polarised, 6 steps): 18 s on 16 vCPUs (AMD EPYC).", "PBEsol+U single point with band energies, 2 runs (20 atoms, 192 k-points, spin-polarised): 25 s (bands at 22 k-points) and 35 s (bands at 132 k-points) on 16 vCPUs (AMD EPYC).", "PBEsol+U DFPT permittivity and Born charges with their ground state (20 atoms, 80 k-points, further k-points of its own for the field's response, spin-polarised): 1.7 min on 16 vCPUs (AMD EPYC).", "phonopy, phonon spectrum and thermal properties from given force constants (10 atoms): 7 s on 4 vCPUs (AMD EPYC).", "phonopy, phonon density of states from given force constants (10 atoms): 4 s on 4 vCPUs (AMD EPYC).", "phonopy, phonon dispersion from given force constants (10 atoms): 2 s on 4 vCPUs (AMD EPYC).", "Together these used 54 vCPU-hours."]}}